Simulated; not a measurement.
{"formula": "Eu3SiO6", "space_group": "Cmc2_1", "property": "Bader charges", "method": {"name": "r²SCAN, with Bader's analysis of the density", "program": "our DFT code", "known_error": "In our tests on over 100 crystals, our DFT code's and VASP's mean charges of an element differed by 0.01 e in the median, and by about 0.3 e at most, in perchlorates, where our DFT code's match a calculation with all the electrons."}, "notes": ["Sites are numbered by element in the order of the structure's list, and are given only where an element's atoms differ by 0.05 e or more.", "A Bader charge is not an oxidation state: in a salt it's usually smaller, and in an alloy it also counts how the atoms share the space.", "Our own script averages the atoms' charges, and gives any maximum of the density on a bond between two like atoms of a non-metal or metalloid to those atoms.", "Electrons between the atoms, as in an electride, count as an atom's unless the density has a maximum there.", "The remaining notes are on the crystal's structure and ground state.", "r²SCAN can make the volume of a compound of divalent Eu 5% too small. It also binds trivalent Eu too weakly, by about 0.6 eV for each Eu atom beyond its usual error, in our test against measurement.", "r²SCAN can choose the wrong magnetic order in a metal."], "caution": "The crystal's structure or ground state is in some doubt; see the notes after the results.", "structure": {"cell": {"a": 9.103, "b": 11.458, "c": 5.483}, "sites": [["Eu", "4a", 0, 0.1026, 0], ["Eu", "8b", 0.1953, 0.3958, 0.0334], ["Si", "4a", 0, 0.3076, 0.5777], ["O", "4a", 0, 0.2922, 0.2807], ["O", "4a", 0, 0.4445, 0.671], ["O", "8b", 0.1424, 0.2459, 0.711], ["O", "8b", 0.1592, 0.012, 0.2699]], "relaxed_in": "r²SCAN", "starting_structure": "a guess, made by putting other elements into another crystal's structure, and relaxing or resizing it with learned potentials"}, "values": {"mean_charges_e": {"Eu": 1.94, "Si": 3.29, "O": -1.52}, "charges_of_unlike_sites_e": {"O1": -1.61, "O2": -1.6, "O3": -1.6, "O4": -1.35}, "mean_basin_volumes_Å3": {"Eu": 16.2, "Si": 2.9, "O": 15.2}}, "ground_state": {"method": "r²SCAN", "program": "our DFT code", "energy_above_hull_meV_per_atom": 0, "magnetic_order": "ferromagnetic", "kind_of_order_is_decided_in_this_method": false}, "notes_on_the_results": {"notes": ["The remaining notes are on the crystal's structure and ground state.", "Its Eu has a moment of about 6 μB, which marks it as trivalent, or nearly so. The real trivalent ion has no moment in its ground state, since its orbital moment, which is left out here, cancels its spin. r²SCAN also puts its one empty majority-spin 4f level at or just above the Fermi level, which closes any real gap or makes it far too narrow.", "The magnetic order is undecided, since the lowest states are too close to rank with confidence.", "r²SCAN puts europium's filled 4f states too high, which often closes a gap, and then makes its magnetic order unreliable. In that functional the crystal's electrons nearly fill whole bands, so the real one may well be a semiconductor."]}, "run_times": {"this_property": ["Our DFT code, r²SCAN single point with Bader charges (20 atoms, 336 k-points, spin-polarised): 5.8 min on 16 vCPUs (Intel Xeon)."]}}